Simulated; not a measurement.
{"formula": "La2ZrPt4Ga3", "space_group": "P-4m2", "property": "optical response and colour of a metal", "method": {"name": "r²SCAN", "program": "dft", "known_error": "In our tests on 21 metals, its reflectance near 633 nm missed the measured one by 4 percentage points in the median, but by 19 to 28 in copper, TiN and AuAl₂, and in an earlier test by 38 in VN."}, "notes": ["The spectrum is that of independent particles, without local fields or spin–orbit coupling. The free electrons' damping isn't calculated, but taken as 0.1 eV. The transitions between bands are smeared by 0.1 eV, and their lifetimes, which would smooth peaks and dips, are left out.", "A reflectance is a flat surface's at normal incidence, and the colour is that of its mirror reflection in daylight. They and ε are means over polarisations. The film is free-standing and has that mean ε, and the sunlight is AM1.5G. The sphere is far smaller than the wavelength, and a value for a range is a mean over photon energy.", "r²SCAN misplaces the f levels of La, so the transitions from or to them are unreliable.", "The lowest plasmon is taken as the first energy at which ε₁ rises through zero with an ε₂ under 2, or under 5 if that zero is sharp. The strongest peak of energy loss can lie far higher. Over 8 eV ε₁ often grazes zero, so the plasmon can be many eV wide, and another zero could have counted. Its energy hasn't been tested against measurement."], "structure": {"cell": {"a": 4.301, "c": 10.97}, "sites": [["La", "2g", 0, 0.5, 0.2653], ["Zr", "1a", 0, 0, 0], ["Pt", "1c", 0.5, 0.5, 0.5], ["Pt", "1d", 0, 0, 0.5], ["Pt", "2g", 0, 0.5, 0.8528], ["Ga", "1b", 0.5, 0.5, 0], ["Ga", "2g", 0, 0.5, 0.6229]], "relaxed_in": "r²SCAN", "starting_structure": "a calculated one from the Alexandria database"}, "values": {"unscreened_plasma_energy_of_free_electrons_eV": 3.43, "least_unscreened_plasma_energy_over_polarisations_eV": 1.43, "polarisation_of_plasmon_and_onset": "across c", "lowest_plasmon_eV": 13.46, "interband_onset_eV": null, "reflectance_percent": {"450 nm": 42, "550 nm": 50, "633 nm": 48, "650 nm": 48}, "permittivity_at_633_nm": {"ε1": 0.06, "ε2": 14}, "interband_ε2": {"0.5 eV": 54, "0.75 eV": 50, "1 eV": 32, "1.25 eV": 27, "1.5 eV": 22, "2 eV": 14, "3 eV": 9.9, "5 eV": 9.3}, "colour_CIELAB": {"L*": 75, "a*": -3, "b*": 6, "C*": 7}, "sunlight_absorbed_by_an_opaque_piece_percent": 44, "daylight_through_a_10_nm_film_percent": 31, "width_of_hyperbolic_range_eV": 0.0, "absorption_of_a_small_sphere_in_water_um2_per_um3": {"400 to 700 nm": 19, "700 to 1350 nm": 6.8}, "mean_interband_ε2_from_800_to_2500_nm": 36}, "ground_state": {"method": "r²SCAN", "program": "dft", "energy_above_hull_meV_per_atom": 56, "magnetic_order": "none"}, "notes_on_the_results": {"notes": ["The free electrons' plasma energy is 3.43 eV (4.1 across c and 1.4 along c). The plasmon is given for light polarised across c, where the crystal conducts best. That polarisation's ε₁ first rises through zero at 1.75 eV, but with an ε₂ of 14 that is too damped to count as a plasmon. The lowest zero that is sharp, or has little loss, is the plasmon at 13.46 eV.", "For light polarised across c, the ε₂ of the transitions between bands is already over 1 at 0.3 eV, the lowest energy that is looked at, so no onset is given. A clear window, in which it stays under 1 just above the plasmon, is looked for only where the plasmon lies under 5 eV.", "At 633 nm, by axis, ε is 2.7 + 12i across c and −5.3 + 18i along c. Depending on the polarisation, it reflects 42% across c and 59% along c, a contrast of 17 points.", "The absorption of a small sphere of it in water has no strong, clear peak between 0.5 and 5 eV, but rises to 51 μm² per μm³ by 5 eV. The sphere's plasmon needs ε₁ near −3.5 and a small ε₂.", "From 1.75 eV to 2.58 eV, ε₁ is negative for one polarisation and positive for another, and that is the widest of several such stretches. But to count as hyperbolic it has to be larger in size than ε₂ in both, and no such range is 0.05 eV wide. Within that stretch it comes nearest at 2.08 eV, where ε is 3.7 + 14i across c and −4.8 + 17i along c."]}, "run_times": {"this_property": ["r²SCAN single point with independent-particle optics (10 atoms, 294 k-points, 147-point k-mesh for the optics, 184 bands, k·p interpolation between the k-points): 2.2 min on 4 vCPUs (AMD EPYC)."]}}